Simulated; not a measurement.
{"formula": "C14H20BN", "space_group": "P2_1/m", "property": "effective masses", "method": {"name": "r²SCAN+rVV10 without spin–orbit coupling or phonons, as the bare bands' conductivity masses, averaged over each edge's carriers at 300 K", "program": "The DFT code and BoltzTraP2 26.3.1", "known_error": "We have no test on crystals of molecules or on bands as narrow as its electrons', whose masses depend strongly on the functional, and whose real carriers often hop as small polarons."}, "notes": ["A carrier's mass is the harmonic mean over directions.", "The distance to the next band is the least at one k-point, among the states within 0.1 eV of the edge.", "A density-of-states mass gives the effective density of states at 300 K, and can lie under the conductivity mass where a band isn't parabolic.", "Values are capped at 50 mₑ. A heavier mass is only rough, and the interpolation's noise can make it far too light.", "Coordinates of k are in the reciprocal axes of the conventional cell.", "The remaining notes are on the crystal's structure and ground state.", "In a crystal of molecules, the gap in r²SCAN+rVV10 was typically 35 to 45% narrower than by G₀W₀ in our tests."], "values": {"electron_mass_mₑ": 12, "electron_masses_by_direction_mₑ": {"along a": 6.0, "along b": 12, "normal to the ab plane": "over 50"}, "electron_density_of_states_mass_mₑ": 8.7, "effective_density_of_conduction_states_at_300_K_per_cm3": 6.5e+20, "conduction_bottom_at": "zone-boundary point k = (0.5, 0, −0.5)", "distance_to_the_next_conduction_band_eV": 0.0, "hole_mass_mₑ": 2.5, "hole_masses_by_direction_mₑ": {"along b": 0.87, "at 21° from a": 22, "at 9° from [101]": "over 50"}, "hole_density_of_states_mass_mₑ": 4.6, "effective_density_of_valence_states_at_300_K_per_cm3": 2.5e+20, "valence_top_at": "zone-boundary point k = (0.5, 0, −0.5)", "distance_to_the_next_valence_band_eV": 0.1}, "structure": {"cell": {"a": 8.299, "b": 6.69, "c": 10.385, "beta": 104.61}, "sites": [["C", "2e", 0.0133, 0.25, 0.0852], ["C", "2e", 0.0827, 0.25, 0.9773], ["C", "2e", 0.4769, 0.25, 0.3151], ["C", "2e", 0.7462, 0.25, 0.9474], ["C", "2e", 0.8074, 0.25, 0.8353], ["C", "2e", 0.8341, 0.25, 0.4519], ["C", "2e", 0.917, 0.25, 0.3354], ["C", "2e", 0.9785, 0.25, 0.85], ["C", "4f", 0.2744, 0.563, 0.5542], ["C", "4f", 0.3467, 0.5535, 0.8048], ["C", "4f", 0.4168, 0.5615, 0.6813], ["H", "2e", 0.029, 0.25, 0.7634], ["H", "2e", 0.0893, 0.25, 0.1863], ["H", "2e", 0.217, 0.25, 0.994], ["H", "2e", 0.3749, 0.25, 0.2241], ["H", "2e", 0.4201, 0.25, 0.3997], ["H", "2e", 0.614, 0.25, 0.9409], ["H", "2e", 0.7217, 0.25, 0.7377], ["H", "2e", 0.9299, 0.25, 0.547], ["H", "4f", 0.0011, 0.6183, 0.6549], ["H", "4f", 0.198, 0.0716, 0.5505], ["H", "4f", 0.2779, 0.087, 0.8032], ["H", "4f", 0.3265, 0.5577, 0.467], ["H", "4f", 0.4509, 0.5494, 0.8946], ["H", "4f", 0.4944, 0.0706, 0.678], ["B", "2e", 0.7703, 0.25, 0.199], ["N", "2e", 0.8478, 0.25, 0.071]], "relaxed_in": "r²SCAN+rVV10", "starting_structure": "a measured one from the Crystallography Open Database"}, "ground_state": {"method": "r²SCAN+rVV10", "program": "dft", "energy_above_hull_meV_per_atom": 148, "magnetic_order": "none"}, "notes_on_the_results": {"notes": ["Electrons, whose edge lies at the zone-boundary point k = (0.5, 0, −0.5): 5.97 mₑ along a, 11.7 along b and 450 normal to the ab plane, with a harmonic mean of 11.8. Their density-of-states mass, with all bands and valleys, is 8.73 mₑ. At the edge's own wavevector, the next band lies 0.24 eV higher. Among the states within 0.1 eV of the edge, that vertical distance falls to zero.", "Holes, whose edge lies at the zone-boundary point k = (0.5, 0, −0.5): 0.87 mₑ along b, 21.7 at 21° from a and 120 at 9° from [101], with a harmonic mean of 2.49. Their density-of-states mass, with all bands and valleys, is 4.63 mₑ. At the edge's own wavevector, the next band lies 0.16 eV lower. Among the states within 0.1 eV of the edge, that vertical distance falls to about 0.10 eV.", "The remaining notes are on the crystal's structure and ground state.", "Its volume ends 5% smaller than in the measured structure from which it began. The calculation leaves out thermal and zero-point expansion."]}, "run_times": {"this_property": ["r²SCAN+rVV10 single point with band energies, 5 runs (72 atoms, 18 k-points): from 9 s (bands at 32 k-points) to 43 s (bands at 320 k-points) on 16 vCPUs (AMD EPYC), summing to 2.8 min.", "BoltzTraP2, band interpolation and Boltzmann transport (72 atoms, 6 bands, 462 irreducible k-points): 3 s on 4 vCPUs (AMD EPYC).", "Together these used 45 vCPU-minutes."]}}